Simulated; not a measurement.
{"material": "A free film of rock salt (Fm-3m) MgO with (100) faces, 8 layers of cations thick, in a 2×2 cell, at its crystal's own lattice, with 4 × (HF taken up) on each face of the cell", "series": ["A free film of rock salt (Fm-3m) MgO with (100) faces, 8 layers of cations thick, in a 2×2 cell, at its crystal's own lattice, with both faces ended alike. What changes is the ending.", "A free film of rock salt (Fm-3m) MgO with (100) faces, 8 layers of cations thick, in a 2×2 cell, at its crystal's own lattice, with n × (HF taken up) on each face of the cell. What changes is the number n."], "method": "Plane-wave PAW DFT in VASP 6.6.1, with static nuclei and a 600 eV cutoff, on a neutral periodic film of Mg32O32F8H8 with 14 Å of vacuum and a dipole correction. It was cut from the crystal's r²SCAN+rVV10 structure (indexed on a cell of 4.187, 4.187 and 4.187 Å at 90.0°, 90.0° and 90.0°), with a face of 5.921 × 5.921 Å at 90.0°. Energies are on a 2×2 k-mesh that is shifted off Γ. Levels are on a 3×3 one with Γ, which can miss a band's edge, and so are HSE06's energies, as differences from r²SCAN+rVV10's. One-shot HSE06 is HSE06's energy and levels on r²SCAN+rVV10's orbitals, without self-consistency. There is no vibrational energy, substrate or electrode. The learned potential PET-MAD, with an electrostatic term of ours, relaxed 1338 arrangements of a face on 1 cut of the crystal, with the inside held, and then 60 whole films. With its steps, r²SCAN+rVV10 relaxed 4 structures, and this is the lowest that keeps the phase. The others ended +1.97, +2.03 and +2.04 eV from it. No larger cell was searched, and no other phase unless the film fell into it. Its cations were cut only as they can be in the face's smallest cell. Every atom was free, with no symmetry. The other functionals' values are single points on that structure and on its crystal's. By our own marks, a film keeps its phase if at most a twentieth of its middle layers' bonds break, as few are new, and as vectors they lie within 0.35 Å of the crystal's on average. A bond that moves by over 1.2 Å counts as broken.", "known_errors": ["We have no measured energy for this sort of ending.", "The crystals' ionisation energies in HSE06, one-shot or self-consistent, against 9 from photoemission on oxides and GaN: 7% off on average (our mark is 10%), and 3 are too large in size; the changes between them are 71% off (mark 50%), and 24 of 27 go the right way. This missed our marks.", "A search with twice the effort, from another seed, found a lower form, by over 0.02 J/m², in 3 of 34 films with an ending or moved ions that keep their phase. The largest gain was 0.09 J/m², or 8% of their mean surface energy.", "The records give the forms so found, but a film with no such start may have missed as much.", "With hydrogen on the faces, the levels depend on which of several nearly tied arrangements is lowest. In 33 of our first 94 watered films with several forms, those within 0.1 eV of each other differed by over 0.5 eV in the vacuum's step, and by up to 1.9 eV, or 30% of an ionisation energy.", "In PBEsol, Quantum ESPRESSO's energies for each area differ from VASP's by 1.1% on average, in 82 of our bare films.", "On average over the 12 of our bare MgO films that had both, one-shot HSE06 differs from self-consistent HSE06 by 0.3% in the energy for each area, +0.18 eV (+3.1%) in the ionisation energy and +0.05 eV (+1.3%) in the gap."], "thickness_at_the_crystal's_density_nm": 1.67, "r²SCAN+rVV10_phase": "Of the 144 bonds that its middle has as cut, it has broken 4, and it has made 0 new. As vectors they lie 0.12 Å from the crystal's. The coordination there is 6.0. So it keeps its phase.", "energies": {"about": "The film's energy over that of its crystal and the gases, for the area of its two faces, so it's their mean. The cell takes up 8 HF, as free molecules at 0 K.", "surface_energy_J_per_m2": {"r²SCAN+rVV10": -1.904, "r²SCAN": -1.989, "PBEsol": -1.741, "LDA": -1.992, "one-shot HSE06": -1.853}, "the_compound's_usual_phase": "rock salt (Fm-3m)", "the_film's_energy_over_that_phase's_crystal_and_the_gases_meV_per_cation": {"r²SCAN+rVV10": -260.4, "r²SCAN": -272.0, "PBEsol": -238.0, "LDA": -272.4, "one-shot HSE06": -253.5}, "coverage": "11.41 × (HF taken up) per nm²", "energy_of_the_change_from_the_bare_film_eV": {"for": "each (HF taken up)", "r²SCAN+rVV10": -1.744, "r²SCAN": -1.688, "PBEsol": -1.5, "LDA": -1.743, "one-shot HSE06": -1.55, "methods_agree_on_the_sign": "yes"}}, "r²SCAN+rVV10_stress": {"about": "The film's stress beyond its crystal's, as the mean of its two faces. It's positive where a face would shrink, and x is along the cell's first axis.", "surface_stress_N_per_m": {"xx": 3.1, "yy": -0.47, "xy": 0.0}}, "levels_eV": {"the_top's_vacuum_over_the_bottom's": {"r²SCAN+rVV10": 0.0, "r²SCAN": 0.0, "PBEsol": 0.0, "LDA": 0.0}, "about_the_edges": "Against the vacuum beside each face. The film's own edges are its last filled and first empty levels, wherever in the film they lie. The crystal's edges are those of the bulk, placed by the mean potential at the middle layers' cations, so they leave out surface states and confinement.", "the_film's_own_edges": {"r²SCAN+rVV10": {"top": {"ionisation_energy": 5.52, "electron_affinity": 1.14}, "bottom": {"ionisation_energy": 5.52, "electron_affinity": 1.14}, "gap": 4.38}, "one-shot HSE06": {"top": {"ionisation_energy": 6.3, "electron_affinity": 1.06}, "bottom": {"ionisation_energy": 6.31, "electron_affinity": 1.06}, "gap": 5.25}}, "the_crystal's_edges": {"r²SCAN+rVV10": {"top": {"ionisation_energy": 5.48, "electron_affinity": -0.27}, "bottom": {"ionisation_energy": 5.48, "electron_affinity": -0.27}, "gap": 5.75}, "one-shot HSE06": {"top": {"ionisation_energy": 6.26, "electron_affinity": -0.34}, "bottom": {"ionisation_energy": 6.26, "electron_affinity": -0.34}, "gap": 6.6}}, "change_in_the_crystal's_ionisation_energy_from_the_bare_film_as_the_faces'_mean": {"r²SCAN+rVV10": 0.02, "one-shot HSE06": 0.02, "methods_agree_on_the_sign": "too close to tell"}}, "r²SCAN+rVV10_structure": {"about": "Coordinations are Hoppe's effective ones, with their weighted bond lengths. An anion's charge is Bader's, with its hydrogens'. A face's anions are those down to 1.2 Å under its outer layer of cations.", "space_group_within_0.05_A": "P2_1/m", "its_cut_leaves_two_like_faces": true, "the_crystal": {"coordination": 6.0, "bond_A": 2.093, "bader_charge_e": 1.67, "anions": ["4 O on 6 cations at 2.09 Å, -1.67 e"]}, "layers_of_cations_from_the_top": {"coordination": [5.4, 5.8, 6.0, 6.0, 6.0, 6.0, 5.8, 5.4], "bond_A": [2.009, 2.096, 2.095, 2.094, 2.094, 2.095, 2.096, 2.009], "bader_charge_e": [1.69, 1.68, 1.67, 1.67, 1.67, 1.67, 1.68, 1.69]}, "spacings_between_them_A": [3.242, 2.088, 2.096, 2.096, 2.096, 2.088, 3.242], "their_changes_from_the_crystal's_percent": [54.9, -0.2, 0.1, 0.1, 0.1, -0.3, 54.9], "each_face's_anions_and_any_foreign_ones_inside": {"top": ["2 F on 2 cations at 1.92 Å, -0.87 e", "2 F on 3 cations at 2.00 Å, -0.88 e", "2 OH on 3 cations at 2.04 Å, -0.83 e", "2 OH on 4 cations at 2.12 Å, -0.85 e"], "bottom": ["2 F on 2 cations at 1.92 Å, -0.87 e", "2 F on 3 cations at 2.00 Å, -0.88 e", "2 OH on 3 cations at 2.04 Å, -0.83 e", "2 OH on 4 cations at 2.12 Å, -0.85 e"]}, "cell_A": [[5.921, 0.0, 0.0], [0.0, 5.921, 0.0], [0.0, 0.0, 34.0]], "fractional_positions": {"F": "0.4412 0.4973 0.7934; 0.4412 0.9973 0.7934; 0.7842 0.2474 0.7142; 0.7842 0.7474 0.7142; 0.9679 0.9977 0.2858; 0.9679 0.4977 0.2858; 0.3109 0.7472 0.2066; 0.3109 0.2472 0.2066", "H": "0.8606 0.4972 0.7877; 0.8606 0.9972 0.7877; 0.4085 0.7465 0.7166; 0.4085 0.2465 0.7166; 0.3436 0.4969 0.2834; 0.3436 0.9969 0.2834; 0.8915 0.7472 0.2123; 0.8915 0.2472 0.2123", "Mg": "0.2450 0.7473 0.7815; 0.2450 0.2473 0.7815; 0.0042 0.9973 0.7170; 0.0042 0.4973 0.7170; 0.7415 0.7476 0.6543; 0.7415 0.2476 0.6543; 0.2585 0.7477 0.6535; 0.2585 0.2477 0.6535; 0.0009 0.4980 0.5927; 0.0009 0.9980 0.5927; 0.5013 0.4981 0.5922; 0.5013 0.9981 0.5922; 0.7517 0.2483 0.5309; 0.7517 0.7483 0.5309; 0.2503 0.2484 0.5308; 0.2503 0.7484 0.5308; 0.5016 0.9984 0.4692; 0.5016 0.4984 0.4692; 0.0002 0.9985 0.4692; 0.0002 0.4985 0.4692; 0.2507 0.7483 0.4078; 0.2507 0.2483 0.4078; 0.7511 0.7482 0.4073; 0.7511 0.2482 0.4073; 0.4936 0.4979 0.3465; 0.4936 0.9979 0.3465; 0.0106 0.4980 0.3457; 0.0106 0.9980 0.3457; 0.7479 0.2477 0.2831; 0.7479 0.7477 0.2831; 0.5071 0.4973 0.2185; 0.5071 0.9973 0.2185", "O": "0.0133 0.4973 0.7780; 0.0133 0.9973 0.7780; 0.2465 0.2472 0.7206; 0.2465 0.7472 0.7206; 0.0036 0.9976 0.6563; 0.0036 0.4976 0.6563; 0.5005 0.9977 0.6527; 0.5005 0.4977 0.6527; 0.7534 0.7480 0.5926; 0.7534 0.2480 0.5926; 0.2489 0.7481 0.5923; 0.2489 0.2481 0.5923; 0.5011 0.4983 0.5309; 0.5011 0.9983 0.5309; 0.0010 0.4983 0.5308; 0.0010 0.9983 0.5308; 0.7510 0.2484 0.4693; 0.7510 0.7484 0.4693; 0.2509 0.2484 0.4691; 0.2509 0.7484 0.4691; 0.5031 0.9982 0.4077; 0.5031 0.4982 0.4077; 0.9986 0.9983 0.4075; 0.9986 0.4983 0.4075; 0.2516 0.2480 0.3473; 0.2516 0.7480 0.3473; 0.7485 0.2479 0.3437; 0.7485 0.7479 0.3437; 0.5056 0.9975 0.2794; 0.5056 0.4975 0.2794; 0.7388 0.7473 0.2220; 0.7388 0.2473 0.2220"}}, "run_times": ["a crystal's r²SCAN+rVV10 relaxation in VASP, with steps from PET-MAD (2 atoms): 89 s on 8 vCPUs (AMD EPYC).", "a search of the faces with the learned potential PET-MAD, 5 runs (16 to 80 atoms): 85 to 986 s each on 16 vCPUs (AMD EPYC, Intel Xeon).", "a film's r²SCAN+rVV10 relaxation in VASP, with steps from PET-MAD (16 atoms): 178 s on 16 vCPUs (AMD EPYC).", "a film's r²SCAN+rVV10 relaxation in VASP, with steps from PET-MAD, 4 runs (80 atoms): 697 to 1,233 s each on 32 vCPUs (AMD EPYC, Intel Xeon).", "relaxations with the learned potential PET-MAD (80 atoms): 39 s on 8 vCPUs (Intel Xeon).", "a film's single points in VASP, in r²SCAN+rVV10, r²SCAN, PBEsol and the LDA, with Bader's charges by critic2 (80 atoms): 766 s on 32 vCPUs (AMD EPYC).", "a film's one-shot HSE06 single point in VASP, after one in r²SCAN+rVV10 (80 atoms): 744 s on 32 vCPUs (AMD EPYC).", "a crystal's single points in VASP, in r²SCAN+rVV10, r²SCAN, PBEsol and the LDA, with Bader's charges by critic2, 3 runs (2 to 8 atoms): 55 to 168 s each on 8 vCPUs (AMD EPYC).", "a crystal's one-shot HSE06 single point in VASP, after one in r²SCAN+rVV10, 3 runs (2 to 8 atoms): 62 to 173 s each on 8 vCPUs (AMD EPYC).", "a film's single points in VASP, in r²SCAN+rVV10, r²SCAN, PBEsol and the LDA, with Bader's charges by critic2 (16 atoms): 164 s on 16 vCPUs (AMD EPYC).", "a film's one-shot HSE06 single point in VASP, after one in r²SCAN+rVV10 (16 atoms): 203 s on 16 vCPUs (AMD EPYC).", "a molecule's r²SCAN+rVV10 relaxation in VASP, and its single points in the other functionals (2 atoms): 496 s on 16 vCPUs (AMD EPYC)."]}